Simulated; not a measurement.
{"property": "adsorption energy", "adsorbate": "WF6", "adsorbate_name": "tungsten hexafluoride", "adsorbate_formula": "F6W", "surface": "bare Ru(0001)", "series": ["Adsorption of compounds of W on bare Ru(0001), changing the ligands", "Adsorption of the compounds MF6 on bare Ru(0001), changing the central atom M", "Adsorption of WF6 on the close-packed faces of bare metals, changing the metal", "Adsorption of WF6 on the metals, nitrides and oxides that meet in selective deposition, changing the surface", "Adsorption of WF6 on Ru(0001), changing how the surface is ended"], "definition": "The energy of the slab with one adsorbate, less those of the relaxed clean slab and the free adsorbate, so that a negative one means binding. It has no zero-point, thermal or spin–orbit term.", "method": "Plane-wave PAW DFT, with a dipole correction and Gaussian smearing of 0.2 eV, extrapolated to none. r²SCAN+rVV10 relaxed the slabs at a cutoff of 570 eV with a shifted 2×2 mesh, and their energies are single points with a shifted 3×3 mesh. rev-vdW-DF2 and vdW-DF2 each relaxed the lowest structure and its references again, with no search of its own (so a looser form may be lower in it) and with the slab scaled to its own lattice, at 510 eV (570 for vdW-DF2). The free adsorbate is in a box, at Γ with 0.01 eV of smearing. The DFT code's cutoffs are the middle of a smooth edge, and its single points have its search for lower electronic states. The slab's runs have no spin, and that with the adsorbate was tested for a magnetic state.", "slab": "The slab was cut from the bulk crystal, with 4 atomic layers. The lowest 2 are held at the bulk's places. Its cell has 64 Ru, and one adsorbate on one side, which is 0.99 per nm².", "search": "The learned potential PET-MAD with D3 and another learned potential proposed poses from 240 starts and 68 further moves. DFT took a few steps in 10 trials, and went on to relax 4. The search was for the whole molecule, and didn't look for its reactions, whose products may lie much lower. Starts were put in contact, so a barrier may lie between the gas and a structure here.", "known_errors": "Against 16 measured energies of NH₃ and small organic molecules on Cu, Ag, Au and Pt, r²SCAN+rVV10 failed our check. It missed them by 0.22 eV on average (31% of their mean), always binding too strongly, and changes between like cases by 0.22 eV (42%). The other methods' errors in the energies were 11% in rev-vdW-DF2, 34% in vdW-DF2 and 55% in RPBE (4 cases). None of those adsorbates had F or W. Against the RPA on its own structures, on Cu, Ru, Mo and TiN, r²SCAN+rVV10 bound molecules more strongly by 0.42 eV on average (44%, in 38 cases), and atoms and radicals by 0.45 eV (12%, in 17). rev-vdW-DF2 did so by 21% and 13%. In 70 random cases, two searches that were at least as thorough as this one differed by over 0.05 eV in five (by up to 1.2 eV, or about 50%), and in a sixth only one of them found a minimum with the molecule whole. So a lower structure is missed in a few per cent or more. In 25 cases, 1.3 to 2 times the area moved the energy by 0.02 eV on average (1%), and 0.19 at most. On ten metallic faces two more held layers moved CO's and O's energies by 0.06 eV on average (2%), and by 0.13 at most.", "adsorption_energy_eV": {"r²SCAN+rVV10": -1.29, "rev-vdW-DF2": -0.68, "vdW-DF2": -0.37}, "agreement": "The 3 functionals agree on the sign. They span 0.92 eV, or 71% of r²SCAN+rVV10's value.", "log10_of_the_desorption_rate_per_s": {"about": "Only an estimate, which takes the binding energy for the barrier. Its prefactor of 1e16 per second is assumed, and could be off by two or three powers of ten. Each 0.1 eV of error in the energy is about another, and r²SCAN+rVV10 mostly binds too strongly, so the true rate is probably higher, and may lie outside the range. A reaction may come first.", "150 °C": {"r²SCAN+rVV10": 1, "range_over_the_functionals": [1, 12]}, "300 °C": {"r²SCAN+rVV10": 5, "range_over_the_functionals": [5, 13]}}, "in_r²SCAN+rVV10": {"geometry": {"about": "A bond here is a distance within 0.4 Å of the sum of two covalent radii, or 0.3 Å with H.", "binding": "Its W is bonded to 1 Ru of the surface; 4 of its F are each bonded to 1 Ru of the surface.", "bonds_to_the_surface": {"adsorbate W (which had bonds to 6 F) to surface Ru": {"ang": [2.42], "bond_index_ICOBI": [1.03]}, "adsorbate F (which had bonds to 1 W) to surface Ru": {"ang": [2.07, 2.22, 2.22, 2.25], "bond_index_ICOBI": [0.25, 0.2, 0.16, 0.15]}}, "height_of_its_lowest_F_over_the_outermost_Ru_ang": 2.02, "its_most_changed_bonds_free_and_adsorbed_ang": {"W–F": [[1.838, 2.135], [1.838, 2.088], [1.838, 1.988], [1.838, 1.969]]}, "largest_move_in_the_slab_but_for_H_ang": {"Ru": 0.07}, "shortest_distance_to_its_periodic_images_ang": 6.86}, "parts_of_the_energy_eV": {"straining_the_slab": 0.15, "straining_the_adsorbate": 5.07, "joining_the_two_in_those_shapes": -6.51}, "rVV10's_term_within_the_whole_eV": -0.61, "bader_charges_e": {"net_on_the_adsorbate's_atoms": -1.1, "at_its_closest_bonds_before_and_after": {"adsorbate W (which had bonds to 6 F)": [3.51, 2.76], "adsorbate F (which had bonds to 1 W)": [-0.58, -0.66], "surface Ru": [-0.06, -0.22]}}, "dipole_of_the_free_adsorbate_debye": 0.0, "work_function_clean_and_covered_eV": [5.15, 6.05], "d_band_centre_of_the_clean_site_from_the_fermi_level_eV": {"Ru": -1.59}, "other_relaxed_structures": [{"binding": "Its W is bonded to 1 Ru of the surface; 5 of its F are each bonded to 1 Ru of the surface.", "closest_bonds": ["adsorbate W (which had bonds to 6 F) to surface Ru, 2.48 Å", "adsorbate F (which had bonds to 1 W) to surface Ru, 2.14 Å"], "energy_from_the_same_zero_eV": -1.28}, {"binding": "Its W is bonded to 1 Ru of the surface; 4 of its F are each bonded to 1 Ru of the surface; 1 of its F is bonded to 2 Ru of the surface.", "closest_bonds": ["adsorbate W (which had bonds to 6 F) to surface Ru, 2.37 Å", "adsorbate F (which had bonds to 1 W) to surface Ru, 2.23 Å"], "energy_from_the_same_zero_eV": -1.26}, {"binding": "3 of its F are each bonded to 1 Ru of the surface.", "closest_bonds": ["adsorbate F (which had bonds to 1 W) to surface Ru, 2.29 Å", "adsorbate F (which had bonds to 1 W) to surface Ru, 2.30 Å"], "energy_from_the_same_zero_eV": -0.85}], "structure": {"about": "In Å, from the slab's nearest atom, with z along the outward normal.", "cell_ang": [[10.788, 0.0, 0.0], [-5.394, 9.343, 0.0], [0.0, 0.0, 27.0]], "adsorbate": ["W 0.83 2.28 2.33", "F 2.29 3.23 2.96", "F 0.10 0.34 2.04", "F -1.14 2.33 2.25", "F 0.86 1.45 4.01", "F 0.26 4.18 2.24", "F 2.44 0.90 2.10"], "nearest_atoms_of_the_slab": ["Ru 0.00 0.00 0.00", "Ru 2.72 0.05 0.07", "Ru -1.38 2.34 0.04", "Ru 0.02 4.70 0.06", "Ru 1.38 2.32 -0.02", "Ru 4.07 2.36 0.00", "Ru 2.73 4.69 0.01", "Ru -2.73 -0.01 0.01", "Ru 1.36 -2.35 0.02", "Ru -2.71 4.70 0.01", "Ru -1.35 -2.35 0.01", "Ru -4.05 2.35 0.01", "Ru 5.41 0.00 0.02", "Ru 1.36 7.03 0.02"]}}, "as_the_other_functionals_relaxed_it": {"rev-vdW-DF2": {"lattice_longer_by_percent": 0.5, "bond_from_its_W_to_Ru_ang": 2.44}, "vdW-DF2": {"lattice_longer_by_percent": 3.6, "bond_from_its_W_to_Ru_ang": 2.5}}, "orbital_levels_from_the_vacuum_eV": {"about": "An empty level within 1.2 eV of the vacuum is left out.", "r²SCAN+rVV10": {"free_adsorbate": {"highest_filled": -11.17, "lowest_empty": -5.23}}}, "runs_below": "They are those on the slab with its adsorbate, and any that ran out of memory. The references' had like inputs, and are left out with their warnings. The first steps were stopped after six on purpose, which the DFT code can call a failure.", "run_times": ["relaxations with a learned potential, and not DFT, 2 runs (71 atoms): 1 to 21 s each on one shared H100.", "anneals by molecular dynamics, and relaxations with a learned potential, and not DFT (71 atoms): 28 s on one shared H100.", "search for poses with the learned potential PET-MAD-S 1.6.0 and D3 (71 atoms): 511 s on 16 vCPUs (Intel Xeon).", "r²SCAN+rVV10 first steps from several poses in the DFT code, 3 runs (71 atoms): 303 to 657 s each on 8 vCPUs (AMD EPYC).", "r²SCAN+rVV10 relaxation, 2 runs (71 atoms): 150 to 224 s each on 8 vCPUs (AMD EPYC).", "r²SCAN+rVV10 single point (71 atoms): 745 s on 16 vCPUs (AMD EPYC).", "r²SCAN+rVV10 single point, 3 runs (71 atoms): 277 to 327 s each on 8 vCPUs (AMD EPYC).", "rev-vdW-DF2 relaxation (71 atoms): 109 s on 8 vCPUs (AMD EPYC).", "rev-vdW-DF2 single point (71 atoms): 61 s on 8 vCPUs (AMD EPYC).", "vdW-DF2 relaxation (71 atoms): 165 s on 8 vCPUs (AMD EPYC).", "vdW-DF2 single point (71 atoms): 82 s on 8 vCPUs (AMD EPYC)."]}